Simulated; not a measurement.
{"formula": "Mg2Au5Ga", "space_group": "Pbam", "property": "Bader charges", "method": {"name": "r²SCAN, with Bader's analysis of the density", "program": "our DFT code", "known_error": "In our tests on over 100 crystals, our DFT code's and VASP's mean charges of an element differed by 0.01 e in the median, and by about 0.3 e at most, in perchlorates, where our DFT code's match a calculation with all the electrons."}, "notes": ["Sites are numbered by element in the order of the structure's list, and are given only where an element's atoms differ by 0.05 e or more.", "A Bader charge is not an oxidation state: in a salt it's usually smaller, and in an alloy it also counts how the atoms share the space.", "Our own script averages the atoms' charges, and gives any maximum of the density on a bond between two like atoms of a non-metal or metalloid to those atoms.", "Electrons between the atoms, as in an electride, count as an atom's unless the density has a maximum there.", "The values leave out spin–orbit coupling."], "structure": {"cell": {"a": 5.655, "b": 11.201, "c": 4.326}, "sites": [["Mg", "4g", 0.1818, 0.1411, 0], ["Au", "2b", 0, 0, 0.5], ["Au", "4g", 0.1887, 0.396, 0], ["Au", "4h", 0.0616, 0.7418, 0.5], ["Ga", "2d", 0, 0.5, 0.5]], "relaxed_in": "r²SCAN", "starting_structure": "a calculated one from the Alexandria database"}, "values": {"mean_charges_e": {"Mg": 1.64, "Au": -0.79, "Ga": 0.65}, "charges_of_unlike_sites_e": {"Au1": -0.78, "Au2": -0.84, "Au3": -0.74}, "mean_basin_volumes_Å3": {"Mg": 5.6, "Au": 22.6, "Ga": 12.9}}, "ground_state": {"method": "r²SCAN", "program": "our DFT code", "energy_above_hull_meV_per_atom": 34, "magnetic_order": "none"}, "run_times": {"this_property": ["Our DFT code, r²SCAN single point with Bader charges (16 atoms, 288 k-points): 19 s on 16 vCPUs (AMD EPYC)."]}}